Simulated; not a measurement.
{"formula": "CoNi2CuAl4", "space_group": "R-3m", "property": "relaxed structure and formation energy", "method": {"name": "r²SCAN", "program": "dft", "known_error": "On magnetic metals in our tests, it missed measured formation enthalpies by 0.08 eV per atom and volumes by 2% on average. Its competing phases and elements may have used any of our builds. Put on one zero, their energies agreed within 0.13 meV per atom in nine of ten, but about one magnetic run in fifty ended in another state."}, "notes": ["A learned potential took the relaxation's first steps, and DFT finished it. No distortion of lower symmetry was looked for, except any that an order of spins or orbitals brings, so the crystal may be unstable against one.", "The hull is built from a list of measured and predicted phases of these elements, in the same method. Most of those were relaxed by a learned potential and then loosely by DFT, which in a few left the potential's cell as it was.", "In our tests the cohesive energies of 22 transition metals missed by 0.4 eV per atom on average, and a compound carries its elements' errors in proportion.", "The states at the Fermi level are averaged over about 0.1 eV.", "A label such as Al1 counts that element's sites, in the structure's order.", "Our list of phases has no other structure of this formula, so none was compared.", "r²SCAN puts the magnetic metals Cr, Fe and Co too low in energy beside many of their compounds, so one that has been made can seem unstable, most of all where that element is among its competing phases. In our tests, the formation energies of CoSb, Co₂P, Zr₂Co, HfCo₂, FeGe, FeSi and Cr₃Si lay about 0.1 to 0.2 eV per atom above measured ones, but those of Pt's alloys with Cr or Fe (CrPt₃, FePt, FePt₃ and Fe₃Pt) lay about as far below.", "r²SCAN can give a metal moments that are too large, or that the real one lacks, and can choose the wrong order."], "values": {"formation_energy_eV_per_atom": -0.537, "energy_above_hull_meV_per_atom": 15, "cohesive_energy_eV_per_atom": 4.57, "band_gap_eV": 0.0, "states_at_fermi_level_per_eV_per_atom": 0.24, "unenhanced_sommerfeld_coefficient_mJ_per_K2_per_mol_of_atoms": 0.56, "density_g_per_cm3": 6.04, "volume_Å3_per_atom": 11.96, "magnetic_order": "antiferromagnetic", "kind_of_order_is_decided_in_this_method": true, "net_moment_μB_per_formula_unit": 0.0, "dimensions_of_bonding": 3, "is_polar": false, "nearest_neighbours_Å": {"Ni–Al": 2.45, "Co–Al": 2.46, "Cu–Al": 2.51}, "neighbours": {"Co": "8 Al (2 at 2.46 and 6 at 2.48 Å) and 6 Ni at 2.87 Å", "Ni": "8 Al at 2.45 to 2.56 Å, 3 Co at 2.87 Å and 3 Cu at 2.89 Å", "Cu": "8 Al (6 at 2.51 and 2 at 2.53 Å) and 6 Ni at 2.89 Å", "Al1": "1 Co at 2.46 Å, 4 Ni (3 at 2.49 and 1 at 2.56 Å), 3 Cu at 2.51 Å and 6 Al (3 at 2.88 and 3 at 2.93 Å)", "Al2": "4 Ni (1 at 2.45 and 3 at 2.50 Å), 3 Co at 2.48 Å, 1 Cu at 2.53 Å and 6 Al (3 at 2.84 and 3 at 2.88 Å)"}, "lowest_mixture_of_other_formulas": [{"formula": "Ni3Al4", "space_group": "Ia-3d", "share_of_atoms": 0.486, "formation_energy_eV_per_atom": -0.654, "structure_is_from": "the Materials Project"}, {"formula": "Cu9Al4", "space_group": "P-43m", "share_of_atoms": 0.181, "formation_energy_eV_per_atom": -0.23, "structure_is_from": "the Materials Project"}, {"formula": "CoAl", "space_group": "Pm-3m", "share_of_atoms": 0.167, "formation_energy_eV_per_atom": -0.537, "structure_is_from": "the Materials Project"}, {"formula": "CoNiAl2", "space_group": "Fm-3m", "share_of_atoms": 0.167, "formation_energy_eV_per_atom": -0.613, "structure_is_by_analogy": true}], "energy_above_that_mixture_meV_per_atom": 15}, "structure": {"cell": {"a": 4.071, "c": 19.995}, "sites": [["Co", "3a", 0, 0, 0], ["Ni", "6c", 0, 0, 0.2509], ["Cu", "3b", 0, 0, 0.5], ["Al", "6c", 0, 0, 0.1231], ["Al", "6c", 0, 0, 0.3733]], "relaxed_in": "r²SCAN", "before_relaxation": {"source": "a calculated one from the Alexandria database", "space_group": "R-3m", "cell": {"a": 4.096, "c": 20.219}, "sites": [["Co", "3a", 0, 0, 0], ["Ni", "6c", 0, 0, 0.2511], ["Cu", "3b", 0, 0, 0.5], ["Al", "6c", 0, 0, 0.1227], ["Al", "6c", 0, 0, 0.3726]]}}, "notes_on_the_results": {"notes": ["The formation energy is relative to ferromagnetic fcc Co (lower in r²SCAN than its usual form), ferromagnetic fcc Ni, fcc Cu and fcc Al."]}, "run_times": {"relaxation_and_ground_state": ["The learned potential PET-OMat, first guess at the structure, which DFT may not use (8 atoms): 7 s on 4 vCPUs (AMD EPYC).", "r²SCAN single point, 7 runs: from 7 s (8 atoms, 392 k-points, light settings) to 28 s (8 atoms, 864 k-points, spin-polarised) on 4 vCPUs (AMD EPYC), summing to 98 s.", "r²SCAN single point, 7 runs (spin-polarised): from 10 s (8 atoms, 1,600 k-points, light settings) to 73 s (32 atoms, 400 k-points, light settings) on 16 vCPUs (AMD EPYC), summing to 3.1 min.", "r²SCAN relaxation, 2 runs (spin-polarised): 11 s (8 atoms, 500 k-points, 5 steps) and 21 s (16 atoms, 432 k-points, 4 steps) on 16 vCPUs (AMD EPYC).", "r²SCAN single point with band energies (16 atoms, 432 k-points, bands at 111 k-points, spin-polarised): 22 s on 16 vCPUs (AMD EPYC).", "Together these used 70 vCPU-minutes."]}}